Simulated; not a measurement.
{"series": "dissociative adsorption, as the face changes (reaction: Sb(CH₃)₃(g) → Sb(CH₃)₂* + CH₃*; crystal: Ge; cover of the other sites: H)", "what_changes": "the face", "about": "These values are gathered from the members' own records, and the series may have further members that aren't given here. A pair of members is compared in the methods that have both. The methods disagree on it if two put it in opposite orders, each by more than any stated margin, and it's otherwise too close to tell if one is within that margin. Signs are counted likewise. A percentage is null where the mean size is within the margin. Agreement between methods doesn't show that they're right.", "quantities": [{"quantity": "the barrier from the lowest earlier minimum on the surface to the saddle, in eV", "methods_and_checks": ["Plane-wave PAW DFT on slabs in the DFT code, with no zero-point terms. A learned potential proposed the structures, r²SCAN+rVV10 converged them, and any other method is a single point on those. This sort of step missed our check against measurements. Against 3 measured activation energies of hydrides' and HCl's sticking on Si(001) and Ge(001), with zero-point terms added and the lowest of our mechanisms for each, r²SCAN+rVV10 was off by 0.33 eV on average (98% of their mean size), and too low in each. On the same structures the error was 0.26 eV (77%) in HSE06-D3(BJ), 0.21 eV (62%) in rev-vdW-DF2, 0.19 eV (57%) in RPBE. An apparent activation energy of sticking is only a rough measure of the saddle's energy from the gas. RPBE has no dispersion term, so can put a state that dispersion binds, as it does a large adsorbed molecule, far too high. The methods' agreement is therefore also counted without it. A value “on a cluster” is a hybrid's on the slab, corrected to the named method on a cluster that is cut from it, and so isn't independent of that hybrid's."], "members": [{"member": "(001)-2×1, at the two atoms of one dimer (bare Ge and bare Ge)", "note": "Its own record lists a doubt.", "r²SCAN+rVV10": 1.6, "HSE06-D3(BJ)": 1.72, "rev-vdW-DF2": 1.46, "RPBE": 1.48, "ωB97M-V on a cluster": 1.74}, {"member": "(110), at two bonded surface atoms (bare Ge and bare Ge)", "note": "Its own record lists a doubt.", "r²SCAN+rVV10": 1.59, "HSE06-D3(BJ)": 1.68, "rev-vdW-DF2": 1.45, "RPBE": 1.6, "ωB97M-V on a cluster": 1.66}], "agreement": {"margin": 0.03, "all methods but RPBE and ωB97M-V on a cluster": {"on_each_member's_sign": {"agree": 2, "disagree": 0}, "on_each_pair's_order": {"agree": 0, "disagree": 0, "too_close_to_tell": 1}}, "all methods": {"on_each_member's_sign": {"agree": 2, "disagree": 0}, "on_each_pair's_order": {"agree": 0, "disagree": 1}}, "HSE06-D3(BJ) against r²SCAN+rVV10": {"on_each_member's_sign": {"agree": 2, "disagree": 0}, "on_each_pair's_order": {"agree": 0, "disagree": 0, "too_close_to_tell": 1}, "mean_difference": 0.105, "mean_absolute_difference_as_percent_of_the_mean_size": 6.6, "mean_absolute_difference_in_changes_between_members_as_percent_of_their_mean_size": null}, "rev-vdW-DF2 against r²SCAN+rVV10": {"on_each_member's_sign": {"agree": 2, "disagree": 0}, "on_each_pair's_order": {"agree": 0, "disagree": 0, "too_close_to_tell": 1}, "mean_difference": -0.14, "mean_absolute_difference_as_percent_of_the_mean_size": 8.8, "mean_absolute_difference_in_changes_between_members_as_percent_of_their_mean_size": null}, "RPBE against r²SCAN+rVV10": {"on_each_member's_sign": {"agree": 2, "disagree": 0}, "on_each_pair's_order": {"agree": 0, "disagree": 0, "too_close_to_tell": 1}, "mean_difference": -0.055, "mean_absolute_difference_as_percent_of_the_mean_size": 4.1, "mean_absolute_difference_in_changes_between_members_as_percent_of_their_mean_size": null}, "ωB97M-V on a cluster against r²SCAN+rVV10": {"on_each_member's_sign": {"agree": 2, "disagree": 0}, "on_each_pair's_order": {"agree": 0, "disagree": 0, "too_close_to_tell": 1}, "mean_difference": 0.105, "mean_absolute_difference_as_percent_of_the_mean_size": 6.6, "mean_absolute_difference_in_changes_between_members_as_percent_of_their_mean_size": null}}}, {"quantity": "the largest rise on the whole way from the reactants to the products, any desorption included, in eV", "methods_and_checks": ["Plane-wave PAW DFT on slabs in the DFT code, with no zero-point terms. A learned potential proposed the structures, r²SCAN+rVV10 converged them, and any other method is a single point on those. This sort of step missed our check against measurements. Against 3 measured activation energies of hydrides' and HCl's sticking on Si(001) and Ge(001), with zero-point terms added and the lowest of our mechanisms for each, r²SCAN+rVV10 was off by 0.33 eV on average (98% of their mean size), and too low in each. On the same structures the error was 0.26 eV (77%) in HSE06-D3(BJ), 0.21 eV (62%) in rev-vdW-DF2, 0.19 eV (57%) in RPBE. An apparent activation energy of sticking is only a rough measure of the saddle's energy from the gas. RPBE has no dispersion term, so can put a state that dispersion binds, as it does a large adsorbed molecule, far too high. The methods' agreement is therefore also counted without it. A value “on a cluster” is a hybrid's on the slab, corrected to the named method on a cluster that is cut from it, and so isn't independent of that hybrid's."], "members": [{"member": "(001)-2×1, at the two atoms of one dimer (bare Ge and bare Ge)", "note": "Its own record lists a doubt.", "r²SCAN+rVV10": 1.6, "HSE06-D3(BJ)": 1.72, "rev-vdW-DF2": 1.46, "RPBE": 1.48, "ωB97M-V on a cluster": 1.74}, {"member": "(110), at two bonded surface atoms (bare Ge and bare Ge)", "note": "Its own record lists a doubt.", "r²SCAN+rVV10": 1.59, "HSE06-D3(BJ)": 1.68, "rev-vdW-DF2": 1.45, "RPBE": 1.6, "ωB97M-V on a cluster": 1.66}], "agreement": {"margin": 0.03, "all methods but RPBE and ωB97M-V on a cluster": {"on_each_member's_sign": {"agree": 2, "disagree": 0}, "on_each_pair's_order": {"agree": 0, "disagree": 0, "too_close_to_tell": 1}}, "all methods": {"on_each_member's_sign": {"agree": 2, "disagree": 0}, "on_each_pair's_order": {"agree": 0, "disagree": 1}}, "HSE06-D3(BJ) against r²SCAN+rVV10": {"on_each_member's_sign": {"agree": 2, "disagree": 0}, "on_each_pair's_order": {"agree": 0, "disagree": 0, "too_close_to_tell": 1}, "mean_difference": 0.105, "mean_absolute_difference_as_percent_of_the_mean_size": 6.6, "mean_absolute_difference_in_changes_between_members_as_percent_of_their_mean_size": null}, "rev-vdW-DF2 against r²SCAN+rVV10": {"on_each_member's_sign": {"agree": 2, "disagree": 0}, "on_each_pair's_order": {"agree": 0, "disagree": 0, "too_close_to_tell": 1}, "mean_difference": -0.14, "mean_absolute_difference_as_percent_of_the_mean_size": 8.8, "mean_absolute_difference_in_changes_between_members_as_percent_of_their_mean_size": null}, "RPBE against r²SCAN+rVV10": {"on_each_member's_sign": {"agree": 2, "disagree": 0}, "on_each_pair's_order": {"agree": 0, "disagree": 0, "too_close_to_tell": 1}, "mean_difference": -0.055, "mean_absolute_difference_as_percent_of_the_mean_size": 4.1, "mean_absolute_difference_in_changes_between_members_as_percent_of_their_mean_size": null}, "ωB97M-V on a cluster against r²SCAN+rVV10": {"on_each_member's_sign": {"agree": 2, "disagree": 0}, "on_each_pair's_order": {"agree": 0, "disagree": 0, "too_close_to_tell": 1}, "mean_difference": 0.105, "mean_absolute_difference_as_percent_of_the_mean_size": 6.6, "mean_absolute_difference_in_changes_between_members_as_percent_of_their_mean_size": null}}}, {"quantity": "the saddle's energy from the gas, in eV", "methods_and_checks": ["Plane-wave PAW DFT on slabs in the DFT code, with no zero-point terms. A learned potential proposed the structures, r²SCAN+rVV10 converged them, and any other method is a single point on those. This sort of step missed our check against measurements. Against 3 measured activation energies of hydrides' and HCl's sticking on Si(001) and Ge(001), with zero-point terms added and the lowest of our mechanisms for each, r²SCAN+rVV10 was off by 0.33 eV on average (98% of their mean size), and too low in each. On the same structures the error was 0.26 eV (77%) in HSE06-D3(BJ), 0.21 eV (62%) in rev-vdW-DF2, 0.19 eV (57%) in RPBE. An apparent activation energy of sticking is only a rough measure of the saddle's energy from the gas. RPBE has no dispersion term, so can put a state that dispersion binds, as it does a large adsorbed molecule, far too high. The methods' agreement is therefore also counted without it. A value “on a cluster” is a hybrid's on the slab, corrected to the named method on a cluster that is cut from it, and so isn't independent of that hybrid's."], "members": [{"member": "(001)-2×1, at the two atoms of one dimer (bare Ge and bare Ge)", "note": "Its own record lists a doubt.", "r²SCAN+rVV10": 0.17, "HSE06-D3(BJ)": 0.02, "rev-vdW-DF2": 0.25, "RPBE": 1.06, "ωB97M-V on a cluster": 0.16}, {"member": "(110), at two bonded surface atoms (bare Ge and bare Ge)", "note": "Its own record lists a doubt.", "r²SCAN+rVV10": 0.38, "HSE06-D3(BJ)": 0.24, "rev-vdW-DF2": 0.49, "RPBE": 1.46, "ωB97M-V on a cluster": 0.35}], "agreement": {"margin": 0.03, "all methods but RPBE and ωB97M-V on a cluster": {"on_each_member's_sign": {"agree": 1, "disagree": 0, "too_close_to_tell": 1}, "on_each_pair's_order": {"agree": 1, "disagree": 0}}, "all methods": {"on_each_member's_sign": {"agree": 1, "disagree": 0, "too_close_to_tell": 1}, "on_each_pair's_order": {"agree": 1, "disagree": 0}}, "HSE06-D3(BJ) against r²SCAN+rVV10": {"on_each_member's_sign": {"agree": 1, "disagree": 0, "too_close_to_tell": 1}, "on_each_pair's_order": {"agree": 1, "disagree": 0}, "mean_difference": -0.145, "mean_absolute_difference_as_percent_of_the_mean_size": 52.7, "mean_absolute_difference_in_changes_between_members_as_percent_of_their_mean_size": 4.8}, "rev-vdW-DF2 against r²SCAN+rVV10": {"on_each_member's_sign": {"agree": 2, "disagree": 0}, "on_each_pair's_order": {"agree": 1, "disagree": 0}, "mean_difference": 0.095, "mean_absolute_difference_as_percent_of_the_mean_size": 34.5, "mean_absolute_difference_in_changes_between_members_as_percent_of_their_mean_size": 14.3}, "RPBE against r²SCAN+rVV10": {"on_each_member's_sign": {"agree": 2, "disagree": 0}, "on_each_pair's_order": {"agree": 1, "disagree": 0}, "mean_difference": 0.985, "mean_absolute_difference_as_percent_of_the_mean_size": 358.2, "mean_absolute_difference_in_changes_between_members_as_percent_of_their_mean_size": 90.5}, "ωB97M-V on a cluster against r²SCAN+rVV10": {"on_each_member's_sign": {"agree": 2, "disagree": 0}, "on_each_pair's_order": {"agree": 1, "disagree": 0}, "mean_difference": -0.02, "mean_absolute_difference_as_percent_of_the_mean_size": 7.3, "mean_absolute_difference_in_changes_between_members_as_percent_of_their_mean_size": 9.5}}}, {"quantity": "the adsorption energy, in eV", "methods_and_checks": ["Plane-wave PAW DFT on slabs in the DFT code, with no zero-point terms. A learned potential proposed the structures, r²SCAN+rVV10 converged them, and any other method is a single point on those. This sort of step missed our check against measurements. Against 3 measured activation energies of hydrides' and HCl's sticking on Si(001) and Ge(001), with zero-point terms added and the lowest of our mechanisms for each, r²SCAN+rVV10 was off by 0.33 eV on average (98% of their mean size), and too low in each. On the same structures the error was 0.26 eV (77%) in HSE06-D3(BJ), 0.21 eV (62%) in rev-vdW-DF2, 0.19 eV (57%) in RPBE. An apparent activation energy of sticking is only a rough measure of the saddle's energy from the gas. RPBE has no dispersion term, so can put a state that dispersion binds, as it does a large adsorbed molecule, far too high. The methods' agreement is therefore also counted without it. A value “on a cluster” is a hybrid's on the slab, corrected to the named method on a cluster that is cut from it, and so isn't independent of that hybrid's."], "members": [{"member": "(001)-2×1, at the two atoms of one dimer (bare Ge and bare Ge)", "note": "Its own record lists a doubt.", "r²SCAN+rVV10": -1.43, "HSE06-D3(BJ)": -1.7, "rev-vdW-DF2": -1.21, "RPBE": -0.42, "ωB97M-V on a cluster": -1.58}, {"member": "(110), at two bonded surface atoms (bare Ge and bare Ge)", "note": "Its own record lists a doubt.", "r²SCAN+rVV10": -1.21, "HSE06-D3(BJ)": -1.44, "rev-vdW-DF2": -0.96, "RPBE": -0.14, "ωB97M-V on a cluster": -1.31}], "agreement": {"margin": 0.03, "all methods but RPBE and ωB97M-V on a cluster": {"on_each_member's_sign": {"agree": 2, "disagree": 0}, "on_each_pair's_order": {"agree": 1, "disagree": 0}}, "all methods": {"on_each_member's_sign": {"agree": 2, "disagree": 0}, "on_each_pair's_order": {"agree": 1, "disagree": 0}}, "HSE06-D3(BJ) against r²SCAN+rVV10": {"on_each_member's_sign": {"agree": 2, "disagree": 0}, "on_each_pair's_order": {"agree": 1, "disagree": 0}, "mean_difference": -0.25, "mean_absolute_difference_as_percent_of_the_mean_size": 18.9, "mean_absolute_difference_in_changes_between_members_as_percent_of_their_mean_size": 18.2}, "rev-vdW-DF2 against r²SCAN+rVV10": {"on_each_member's_sign": {"agree": 2, "disagree": 0}, "on_each_pair's_order": {"agree": 1, "disagree": 0}, "mean_difference": 0.235, "mean_absolute_difference_as_percent_of_the_mean_size": 17.8, "mean_absolute_difference_in_changes_between_members_as_percent_of_their_mean_size": 13.6}, "RPBE against r²SCAN+rVV10": {"on_each_member's_sign": {"agree": 2, "disagree": 0}, "on_each_pair's_order": {"agree": 1, "disagree": 0}, "mean_difference": 1.04, "mean_absolute_difference_as_percent_of_the_mean_size": 78.8, "mean_absolute_difference_in_changes_between_members_as_percent_of_their_mean_size": 27.3}, "ωB97M-V on a cluster against r²SCAN+rVV10": {"on_each_member's_sign": {"agree": 2, "disagree": 0}, "on_each_pair's_order": {"agree": 1, "disagree": 0}, "mean_difference": -0.125, "mean_absolute_difference_as_percent_of_the_mean_size": 9.5, "mean_absolute_difference_in_changes_between_members_as_percent_of_their_mean_size": 22.7}}}, {"quantity": "the reaction energy, in eV", "methods_and_checks": ["Plane-wave PAW DFT on slabs in the DFT code, with no zero-point terms. A learned potential proposed the structures, r²SCAN+rVV10 converged them, and any other method is a single point on those. This sort of step missed our check against measurements. Against 3 measured activation energies of hydrides' and HCl's sticking on Si(001) and Ge(001), with zero-point terms added and the lowest of our mechanisms for each, r²SCAN+rVV10 was off by 0.33 eV on average (98% of their mean size), and too low in each. On the same structures the error was 0.26 eV (77%) in HSE06-D3(BJ), 0.21 eV (62%) in rev-vdW-DF2, 0.19 eV (57%) in RPBE. An apparent activation energy of sticking is only a rough measure of the saddle's energy from the gas. RPBE has no dispersion term, so can put a state that dispersion binds, as it does a large adsorbed molecule, far too high. The methods' agreement is therefore also counted without it. A value “on a cluster” is a hybrid's on the slab, corrected to the named method on a cluster that is cut from it, and so isn't independent of that hybrid's."], "members": [{"member": "(001)-2×1, at the two atoms of one dimer (bare Ge and bare Ge)", "note": "Its own record lists a doubt.", "r²SCAN+rVV10": -2.38, "HSE06-D3(BJ)": -2.6, "rev-vdW-DF2": -1.98, "RPBE": -1.09}, {"member": "(110), at two bonded surface atoms (bare Ge and bare Ge)", "note": "Its own record lists a doubt.", "r²SCAN+rVV10": -2.18, "HSE06-D3(BJ)": -2.46, "rev-vdW-DF2": -1.76, "RPBE": -0.84, "ωB97M-V on a cluster": -2.37}], "agreement": {"margin": 0.03, "all methods but RPBE and ωB97M-V on a cluster": {"on_each_member's_sign": {"agree": 2, "disagree": 0}, "on_each_pair's_order": {"agree": 1, "disagree": 0}}, "all methods": {"on_each_member's_sign": {"agree": 2, "disagree": 0}, "on_each_pair's_order": {"agree": 1, "disagree": 0}}, "HSE06-D3(BJ) against r²SCAN+rVV10": {"on_each_member's_sign": {"agree": 2, "disagree": 0}, "on_each_pair's_order": {"agree": 1, "disagree": 0}, "mean_difference": -0.25, "mean_absolute_difference_as_percent_of_the_mean_size": 11.0, "mean_absolute_difference_in_changes_between_members_as_percent_of_their_mean_size": 30.0}, "rev-vdW-DF2 against r²SCAN+rVV10": {"on_each_member's_sign": {"agree": 2, "disagree": 0}, "on_each_pair's_order": {"agree": 1, "disagree": 0}, "mean_difference": 0.41, "mean_absolute_difference_as_percent_of_the_mean_size": 18.0, "mean_absolute_difference_in_changes_between_members_as_percent_of_their_mean_size": 10.0}, "RPBE against r²SCAN+rVV10": {"on_each_member's_sign": {"agree": 2, "disagree": 0}, "on_each_pair's_order": {"agree": 1, "disagree": 0}, "mean_difference": 1.31, "mean_absolute_difference_as_percent_of_the_mean_size": 57.7, "mean_absolute_difference_in_changes_between_members_as_percent_of_their_mean_size": 25.0}}}]}